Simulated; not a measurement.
{"formula": "MgZnO2", "space_group": "Pmc2_1", "property": "a dopant's or impurity's charge states, levels and formation energy", "of": {"defect": "P on Zn's site"}, "series": ["Guests on Zn's site in MgZnO2 (Pmc2_1)", "P on Zn's site in different crystals"], "results": {"r²SCAN": {"method": {"name": "r²SCAN supercell at one k-point, searched from several starting structures in PBEsol, corrected for its size, and set against HSE06's band edges, with the energies of the states that are stable or nearly so from a larger supercell of 160 atoms", "program": "VASP 6.6.1 for the supercells and the alignment of the band edges, and our DFT code for the host's permittivities, gap in HSE06 and competing phases, with our own scripts for the search, the relaxations and the size correction", "known_error": "As it's run here, against 16 measured levels of s and p elements on a site (12 in Si or Ge), this method was 0.09 eV off on average, or 7% of the gap (34% at worst), where guessing mid-gap is 31% off. That passed our mark. It gave no value for 2 more. The tests of the method as it's run here weren't blind: the calculation, and our rules for which values count, were refined after results on those cases had been seen, though nothing was fitted to them. Formation energies were checked only for 8 interstitial 3d metals in Si, and were 0.43 eV (16%) from measured ones on average, and mostly too low.", "formation_energies": "They are VASP's, all lowered by 0.13 eV, which is our DFT code's difference from it on single points at a charge of +3, each with its own elements. That is because VASP's PAW files here are lighter."}, "values": {"host_band_gap_in_HSE06_eV": 3.87, "stable_charges": [3, 1], "further_charges_may_be_stable": true, "transition_levels": [{"charges": "+3/+1", "above_valence_band_eV": 3.14, "below_conduction_band_eV": 0.72}], "formation_energy_with_fermi_level_at_valence_band_top_eV": {"+3": -5.57, "+2": -2.29, "+1": 0.71}, "formation_energy_with_fermi_level_in_mid_gap_eV": 0.23, "growth_for_these_energies": {"favours_the_defect": "most", "chemical_potentials_from_elements_at_0_K_eV": {"P": -1.41, "Zn": 0.0}, "in_equilibrium_with": ["the phases into which the crystal would decompose, in its place", "elemental Zn", "solid ZnO from the Materials Project", "solid Mg₃(PO₄)₂ from the Materials Project", "solid MgO from the Materials Project"]}}, "bader_charges": {"method": "Bader's partition of r²SCAN's density in our DFT code, on VASP's structures and spins, in units of e. They are usually much smaller than formal charges.", "by_the_cell's_charge": {"+3": {"guest": 3.88, "atom_that_it_replaces": 1.27, "nearest_neighbours": [{"element": "O", "count": 4, "mean_charge": -1.63, "in_the_perfect_crystal": -1.5}]}, "+1": {"guest": 2.31, "atom_that_it_replaces": 1.27, "nearest_neighbours": [{"element": "O", "count": 3, "mean_charge": -1.6, "in_the_perfect_crystal": -1.5}]}}}, "second_code": {"method": "Our DFT code repeated the stable states in r²SCAN as single points on VASP's structures and spins, with its own PAW files and its own energies of the elements. It then searched each for a lower electronic state, with the spin free and the atoms held. The structures, the band edges, any change in a larger supercell and any hydrogen-like estimate are taken from the first calculation, so those aren't checked.", "levels_above_valence_band": {"(+3/+1)": {"VASP_eV": 3.14, "dft_eV": 3.18, "difference_as_percent_of_the_gap": 0.9}}, "formation_energy_from_the_elements_in_mid_gap": {"VASP_eV": -1.05, "dft_eV": -1.18, "difference_as_percent": -11.9}, "search_by_charge": {"+3": "It found no state more than 0.05 eV lower.", "+1": "It found no state more than 0.05 eV lower."}}}, "HSE06": {"method": {"name": "HSE06 supercell at one k-point, with the atoms relaxed from where r²SCAN left them after a search in PBEsol, and corrected for its size, with r²SCAN's changes of energy in a larger supercell of 160 atoms", "program": "Our DFT code, after the semilocal runs in VASP 6.6.1, with our own scripts for the search, the relaxations and the size correction", "known_error": "As it's run here, against 18 measured levels of s and p elements on a site (13 in Si or Ge), this method was 0.08 eV off on average, or 9% of the gap (36% at worst), and mostly too high, where guessing mid-gap is 32% off. That passed our mark. The tests of the method as it's run here weren't blind: the calculation, and our rules for which values count, were refined after results on those cases had been seen, though nothing was fitted to them."}, "values": {"host_band_gap_eV": 3.87, "stable_charges": null, "transition_levels": [{"charges": "+3/+1", "above_valence_band_eV": null, "below_conduction_band_eV": null}, {"charges": "+1/0", "above_valence_band_eV": null, "below_conduction_band_eV": null}]}}, "DD-RSH-CAM": {"method": {"name": "DD-RSH-CAM supercell at one k-point, with the atoms relaxed from where r²SCAN left them after a search in PBEsol, and corrected for its size, with r²SCAN's changes of energy in a larger supercell of 160 atoms", "program": "Our DFT code, after the semilocal runs in VASP 6.6.1, with our own scripts for the search, the relaxations and the size correction", "known_error": "As it's run here, against 16 measured levels of s and p elements on a site (13 in Si or Ge), this method was 0.10 eV off on average, or 10% of the gap (42% at worst), and mostly too high, where guessing mid-gap is 31% off. That passed our mark. It gave no value for 2 more. The tests of the method as it's run here weren't blind: the calculation, and our rules for which values count, were refined after results on those cases had been seen, though nothing was fitted to them."}, "values": {"stable_charges": null, "transition_levels": null}}}, "agreement": "This defect has settled charges or levels only in r²SCAN, so no other functional confirms them.", "formation_energy_from_the_elements_in_mid_gap": {"about": "The guest comes from its element at 0 K, and any atom that it replaces returns to its own, so no compound limits their chemical potentials. The Fermi level is in the middle of HSE06's gap, and each method has its own lowest charge there. The elements have r²SCAN's structures and magnetic orders in each method, but for weak moments and moves worth under 0.05 eV, and any change that r²SCAN found in a larger supercell is added in each. Unless it's noted otherwise, the r²SCAN and rev-vdW-DF2 values are VASP's, shifted by our DFT code's difference from it on single points in r²SCAN. The HSE06 value comes from the same code and supercells as its levels, with no dispersion forces. The rev-vdW-DF2 value comes from single points in VASP on r²SCAN's structures and spins, at each charge within 0.5 eV of the lowest in r²SCAN. HSE06's and rev-vdW-DF2's formation energies haven't been checked against measurements.", "r²SCAN": {"program": "VASP, shifted towards our DFT code", "charge": 3, "energy_eV": -1.18}, "HSE06": {"program": "our DFT code", "charge": 3, "energy_eV": -1.37, "by_charge_with_fermi_level_at_valence_band_top_eV": {"+3": -7.17}}, "rev-vdW-DF2": {"program": "VASP, shifted towards our DFT code", "charge": 3, "energy_eV": -1.04}, "agreement": {"on_the_sign": "they agree", "spread_eV": 0.33, "spread_as_percent_of_the_mean_size": 28}}, "explaining_quantities": {"about": "These are for the first supercell, and the charges that came out stable, except those whose energy is only an estimate. Each functional relaxes from the last one's structure, and stops once it's predicted to gain under 8 meV more (16 in r²SCAN, after its first step), so distances may be a few hundredths of an Å off its own minimum, or still the last one's. One k-point can split bonds that should be equal, by as much as 6% for a soft centre in a narrow gap, and so a splitting of that size doesn't show a real distortion. A guest's move off its site may be false too. Orbitals are Kohn–Sham ones at the supercell's one k-point, which misses the band edges, and count from that functional's own valence-band top with no correction for the cell's charge, so they aren't transition levels. The nearest atoms needn't all be bonded.", "host_band_edges_on_r²SCAN's_structure_with_the_mean_potentials_aligned": {"r²SCAN": {"valence_band_top_eV": 0.0, "conduction_band_bottom_eV": 2.66}, "HSE06": {"valence_band_top_eV": -0.92, "conduction_band_bottom_eV": 2.95}}, "host_static_permittivity_in_r²SCAN_principal_values": [6.5, 6.9, 7.7], "r²SCAN": {"moments_and_shares": "within VASP's atomic spheres", "nearest_atoms_of_the_replaced_atom_Å": {"O": [1.97, 1.98, 1.98, 1.99]}, "by_charge": {"+3": {"nearest_atoms_Å": {"O": [1.55, 1.55, 1.56, 1.56]}, "guest_off_its_site_Å": 0.05, "largest_move_of_a_host_atom_Å": 0.47, "the_cell's_moment_μB": 0, "highest_filled_orbital": {"eV": -0.15, "percent_on_the_guest": 0}, "lowest_empty_orbital": {"eV": 3.21, "percent_on_the_guest": 1}}, "+1": {"nearest_atoms_Å": {"O": [1.64, 1.64, 1.65, 2.95]}, "guest_off_its_site_Å": 0.09, "largest_move_of_a_host_atom_Å": 0.89, "the_cell's_moment_μB": 0, "highest_filled_orbital": {"eV": 1.11, "percent_on_the_guest": 14}, "lowest_empty_orbital": {"eV": 3.4, "percent_on_the_guest": 3}}}}, "HSE06": {"moments_and_shares": "Hirshfeld's and Voronoi's, in our DFT code", "nearest_atoms_of_the_replaced_atom_Å": {"O": [1.97, 1.98, 1.98, 1.99]}, "by_charge": {"+3": {"is_settled": false, "nearest_atoms_Å": {"O": [1.56, 1.56, 1.56, 1.56]}, "guest_off_its_site_Å": 0.06, "largest_move_of_a_host_atom_Å": 0.47, "the_cell's_moment_μB": 0, "highest_filled_orbital": {"eV": -0.19, "percent_on_the_guest": 0}, "lowest_empty_orbital": {"eV": 4.42, "percent_on_the_guest": 1}}, "+1": {"is_settled": false, "nearest_atoms_Å": {"O": [1.65, 1.65, 1.65, 2.95]}, "guest_off_its_site_Å": 0.1, "largest_move_of_a_host_atom_Å": 0.88, "the_cell's_moment_μB": 0, "highest_filled_orbital": {"eV": 1.38, "percent_on_the_guest": 27}, "lowest_empty_orbital": {"eV": 4.63, "percent_on_the_guest": 2}}}}, "DD-RSH-CAM": {"moments_and_shares": "Hirshfeld's and Voronoi's, in our DFT code", "nearest_atoms_of_the_replaced_atom_Å": {"O": [1.98, 1.98, 1.98, 1.99]}, "by_charge": {"+3": {"is_settled": false, "nearest_atoms_Å": {"O": [1.54, 1.54, 1.54, 1.55]}, "guest_off_its_site_Å": 0.05, "largest_move_of_a_host_atom_Å": 0.49, "the_cell's_moment_μB": 0, "highest_filled_orbital": {"eV": -0.25, "percent_on_the_guest": 0}, "lowest_empty_orbital": {"eV": 6.29, "percent_on_the_guest": 1}}, "+2": {"is_settled": false, "nearest_atoms_Å": {"O": [1.54, 1.54, 1.54, 1.54]}, "guest_off_its_site_Å": 0.07, "largest_move_of_a_host_atom_Å": 0.5, "the_cell's_moment_μB": 1, "moment_on_the_guest_μB": 0.01, "highest_filled_orbital": {"eV": 5.07, "percent_on_the_guest": 1}, "lowest_empty_orbital": {"eV": 6.28, "percent_on_the_guest": 1}}, "+1": {"is_settled": false, "nearest_atoms_Å": {"O": [1.62, 1.62, 1.63, 3.01]}, "guest_off_its_site_Å": 0.13, "largest_move_of_a_host_atom_Å": 0.89, "the_cell's_moment_μB": 0, "highest_filled_orbital": {"eV": 1.94, "percent_on_the_guest": 39}, "lowest_empty_orbital": {"eV": 6.53, "percent_on_the_guest": 2}}}}}, "structure": {"host": {"relaxed_in": "r²SCAN", "relaxed_by": "our DFT code", "cell": {"a": 3.265, "b": 5.614, "c": 5.153}, "sites": [["Mg", "2a", 0, 0.1706, 0], ["Zn", "2b", 0.5, 0.333, 0.5002], ["O", "2a", 0, 0.1638, 0.6163], ["O", "2b", 0.5, 0.3324, 0.1146]], "starting_structure": "an ordered model of a disordered alloy, made by putting other elements into a structure from the Materials Project or the Crystallography Open Database and relaxing it with the learned potential PET-OMat"}, "defect_in_r²SCAN": {"supercell_vectors_Å": [[-6.529, 5.614, 5.153], [-6.529, 5.614, -5.153], [-6.529, -5.614, 5.153]], "the_16_nearest_atoms_from_the_guest_by_charge_Å": {"+3": [["O", -1.27, -0.73, 0.53], ["O", 1.27, -0.73, 0.53], ["O", 0.0, 1.5, 0.43], ["O", 0.0, -0.04, -1.56], ["Mg", -1.68, -0.88, -2.54], ["Mg", 1.69, -0.88, -2.54], ["O", 0.0, 0.05, 3.2], ["Mg", 1.62, -0.83, 2.65], ["Mg", -1.62, -0.84, 2.65], ["Mg", -1.59, -2.83, 0.01], ["Mg", 1.6, -2.83, 0.01], ["Mg", -1.68, 2.81, 0.02], ["Mg", 1.68, 2.81, 0.02], ["Zn", 0.0, 2.12, -2.64], ["Zn", 0.0, 1.93, 2.83], ["Zn", -3.5, 0.18, -0.05]], "+1": [["O", -1.3, -0.72, 0.71], ["O", 1.29, -0.72, 0.72], ["O", 0.0, 1.54, 0.6], ["O", 0.0, 0.07, -2.95], ["Mg", -1.59, -2.71, -0.03], ["Mg", 1.59, -2.71, -0.03], ["Mg", -1.62, 2.8, -0.04], ["Mg", 1.62, 2.8, -0.04], ["Zn", 3.27, 0.09, -0.09], ["Zn", -3.28, 0.09, -0.1], ["O", 0.0, 0.07, 3.29], ["Mg", -1.62, -0.83, 2.79], ["Mg", 1.62, -0.83, 2.79], ["Zn", 0.0, 1.91, 2.76], ["Mg", 1.65, -0.87, -2.81], ["Mg", -1.65, -0.87, -2.81]]}}}, "notes": {"on all the methods": ["Charges from +3 to +1 were calculated, in a supercell of 64 atoms whose images lie 10.0 Å apart. There, at one mean-value k-point, away from Γ, VASP relaxed 45 defect structures with PBEsol, and then, with r²SCAN, the best at each charge that the defect held. A relaxation stops, often at its first step in the second functional, once it is predicted to gain under 4 meV more in the first or 8 meV in the second (16 after its first step), and that gain is counted. One that runs out of steps may have up to 50 meV left. The size correction (after Kumagai and Oba) uses a static permittivity of 6.5 to 7.7 by axis. Of the structures in PBEsol, 28 began from random distortions, at charges of +3, +2 and +1. Where PBEsol left other forms near the best there, the lowest few were relaxed in r²SCAN too. Last, four in PBEsol began from the best structure of a nearby charge. That stage found no clearly lower state that is counted.", "Every value leaves out spin–orbit coupling, which in r²SCAN hardly changes the host's gap.", "The host was relaxed with its symmetry kept. On a coarser k-mesh that both codes took, VASP's gap with the supercell's PAW files differs from our DFT code's in HSE06 by −0.040 eV (−1.0%), and in DD-RSH-CAM by −0.059 eV (−1.0%). The conduction-band bottom is set by our DFT code's gap, so depths below it from VASP's cells would change by as much against VASP's own.", "DD-RSH-CAM's share of exact exchange comes from the electronic permittivity in r²SCAN, and wasn't made self-consistent. Fitted to the screening in the random-phase approximation on r²SCAN's bands, its inverse range is 1.39 Å⁻¹.", "The search can still miss a lower structure. In 91 settled defects of a random sample, twelve further random starting structures at each charge that they held lowered the least energy at some Fermi level by over 0.1 eV in 11, in r²SCAN's first supercell. The median of those falls was 0.4 eV (17% of the gap), and the largest 1.9 eV. Counting unstable charges too, 27 of 424 states fell by over 0.1 eV. This record's values include no such further random structures.", "To scale any error here, 0.1 eV is 2.6% of this crystal's gap in HSE06. The tests and other runs of ours that the methods' notes cite mostly used earlier builds of the programs."], "on r²SCAN": ["Aligned by the mean electrostatic potential, HSE06's valence-band top lies 0.92 eV below r²SCAN's, and its conduction-band bottom 0.29 eV above r²SCAN's, whose gap is 2.66 eV with the supercell's settings. Unless it is said below, a deep level stays put while those edges move, so its depth changes by that edge's shift.", "With r²SCAN, VASP also relaxed the states that are stable or nearly so in a larger supercell, of 160 atoms whose images lie 13.1 Å apart, and corrected them likewise. That changed their energies by −0.03 eV at +3, −0.10 eV at +2 and +0.17 eV at +1. The results include those changes, while the structures are the first cell's. Any other charge takes the change of the nearest one that was repeated. Counting from the valence-band top, the first cell alone gave (+3/+1) at 3.04 eV; (+1/0) shallow, about 0.084 eV from the conduction-band bottom by a hydrogen-like model. Not all of that is settled. A still larger cell might move (+3/+1) by up to as much again, either way.", "The level (+3/+1) takes more than one electron at once (negative U), and there the charge +2 lies 0.14 eV higher.", "At a charge of +3, it has 4 O at 1.56 Å, where Zn had 4 O at 1.98 Å. At a charge of +1, it has 3 O at 1.65 Å, where Zn had 4 O at 1.98 Å (of which 1 O is now 2.95 Å away), and one O atom has moved 0.9 Å away from the defect's site.", "These energies put the crystal 51 meV per atom above its competing phases of other formulas, so it is taken as level with them, which narrows the chemical potentials' range or fixes them.", "The following capture's numbers are only for information, and aren't settled, since a carrier has a wide orbital, which so small a cell confines. At a charge of +1 the defect can capture a hole from the valence-band top, which frees 3.01 eV. The atoms then move, by 7.4 amu^½ Å in mass-weighted distance. Any error in HSE06's gap passes into these energies. This capture is at the level (+2/+1), 3.01 eV above the valence-band top and 0.86 eV below the conduction-band bottom. That isn't among the levels above, since the state at a charge of +2 misses being stable by 0.14 eV where it comes nearest. In that state, with one unpaired electron, it has 4 O at 1.56 Å, where Zn had 4 O at 1.98 Å.", "No run was made at a negative charge, since the search stops where PBEsol shows no level of the defect's own for more electrons, so such a state isn't ruled out.", "No charge more negative than +1 was calculated. The defect may rearrange again to take more carriers, so which of those are stable isn't known.", "These numbers aren't settled, and are only for information. With the Fermi level at the valence-band top, the formation energy came out at 4.50 eV at a charge of 0. Counted from the valence-band top, the runs put the level (+1/0) at 3.78 eV.", "O₂ is taken as no richer than at 1000 K and 1 bar, and all else is at 0 K. With the Fermi level less than 1.86 eV above the valence-band top its energy is below zero, so it would form until it had pushed the Fermi level back. No growth is in equilibrium with so unstable a crystal. ", "The size correction reaches 3.0 eV in the first supercell, so the energy at a charge of +3 and +2 is less sure. HSE06 often makes so wide a gap too narrow, by a few tenths of an eV or, in the widest, by over 2 eV, so levels may lie further from one edge or both than is given, and one just inside the true gap may be missed. The edges' error also passes into the formation energies of charged states, and of those with a shallow or localised carrier.", "The chemical potentials rest on energies at 0 K in r²SCAN, by our DFT code, of the elements, the host and any competing phases, each relaxed within its symmetry and searched for lower magnetic states in small cells. Those phases were picked from lists of known and predicted crystals by earlier calculations and learned potentials' estimates, so one may have been missed. Unmeasured cells that seem to be only the host with a little of the guest weren't counted.", "Only the nearest neighbours are listed, so longer bonds may be left out."], "on HSE06": ["Our DFT code then relaxed the perfect cell and three of the defect's structures in HSE06, on the same lattice. The perfect cell's atoms moved by up to 0.01 Å, which gained 0.01 eV, and the defect's structures were given the same moves beforehand. The valence-band top and the gap of 3.87 eV are HSE06's by our DFT code for the crystal's own cell, whose atoms were relaxed likewise, but on a k-mesh and with its symmetry kept. That hardly changed the gap.", "The study in r²SCAN has these doubts. No charge more negative than +1 was calculated. The defect may rearrange again to take more carriers, so which of those are stable isn't known. The hybrid started only from its structures, so a level beside a charge of 0 isn't settled here either.", "At each structure's end our DFT code searched for a lower electronic state, with the net spin free. The atoms were held in that search, so it can miss a state that is lower only once they have moved. For the states that count it found none more than 0.03 eV lower.", "With r²SCAN, VASP also relaxed the states that are stable or nearly so in a larger supercell, of 160 atoms whose images lie 13.1 Å apart, and corrected them likewise. That changed their energies by −0.03 eV at +3, −0.10 eV at +2 and +0.17 eV at +1. HSE06 wasn't run in that cell, and its energies at those charges are given the same changes. A still larger cell might move a level by up to as much again, either way. Any other charge takes the change of the nearest one that was repeated.", "As the Fermi level rises through the gap, the defect's charge seems to go from +3 to +1, then 0. (+3/+1) isn't settled: at a charge of +2, no state was found that holds its electron, but with a calculated band mass of 0.3 free-electron masses that would be bound too tightly for a hydrogen-like model. Whatever that state's energy, the charges +3 and +1 cross 3.22 eV above the valence-band top and 0.65 eV below the conduction-band bottom. The charge of +1 may not be stable at all, since the state at a charge of +2 may lie lower. (+1/0) is shallow: no supercell had that charge, and a hydrogen-like model with a calculated band mass of 0.3 free-electron masses binds it by roughly 0.084 eV. No negative state was found to be stable in the gap.", "Counting from the valence-band top, the study from r²SCAN's energies, in the same gap, has (+3/+1) at 3.14 eV; (+1/0) shallow, about 0.084 eV from the conduction-band bottom by a hydrogen-like model. Not all of that study's levels are settled.", "At a charge of +3, it has 4 O at 1.56 Å, where Zn had 4 O at 1.98 Å. At a charge of +1, it has 3 O at 1.65 Å, where Zn had 4 O at 1.98 Å (of which 1 O is now 2.95 Å away), and one O atom has moved 0.9 Å away from the defect's site.", "In HSE06 some of the charge is in a band at a charge of +2, so that state is left out.", "The defect's own relaxation in HSE06 gained 0.02 eV at +3 and 0.02 eV at +1.", "No run was made at a charge of 0, so a deeper state there isn't ruled out. No run was made at a negative charge, since the search stops where PBEsol shows no level of the defect's own for more electrons, so such a state isn't ruled out.", "These further numbers aren't settled. A state at a charge of +2 isn't counted, since some of the charge is in a band. If it is counted, then by HSE06's own states, at +3, +2 and +1, (+3/+2) lies 0.78 eV below the conduction-band bottom, and (+2/+1) lies 0.52 eV below the conduction-band bottom. The energy of so spread an electron depends on the cell. At its one k-point, the perfect crystal's lowest empty level lies 0.88 eV above the conduction-band bottom, and the electron gains up to 0.17 eV by exchange with itself.", "HSE06 often makes so wide a gap too narrow, by a few tenths of an eV or, in the widest, by over 2 eV, so levels may lie further from one edge or both than is given, and one just inside the true gap may be missed.", "Only the nearest neighbours are listed, so longer bonds may be left out."], "on DD-RSH-CAM": ["Our DFT code then relaxed the perfect cell and three of the defect's structures in DD-RSH-CAM, on the same lattice. The perfect cell's atoms moved by up to 0.01 Å, which gained 0.01 eV, and the defect's structures were given the same moves beforehand. The valence-band top and the gap of 5.73 eV are DD-RSH-CAM's by our DFT code for the crystal's own cell, whose atoms were relaxed likewise, but on a k-mesh and with its symmetry kept. That widened the gap by 0.01 eV. DD-RSH-CAM's share of exact exchange falls from 100% at short range to 30% at long range, which is the inverse of the crystal's electronic permittivity, and is half way between at 0.3 Å.", "At each structure's end our DFT code searched for a lower electronic state, with the net spin free. The atoms were held in that search, so it can miss a state that is lower only once they have moved. For the states that count it found none more than 0.03 eV lower.", "With r²SCAN, VASP also relaxed the states that are stable or nearly so in a larger supercell, of 160 atoms whose images lie 13.1 Å apart, and corrected them likewise. That changed their energies by −0.03 eV at +3, −0.10 eV at +2 and +0.17 eV at +1. DD-RSH-CAM wasn't run in that cell, and its energies at those charges are given the same changes. A still larger cell might move a level by up to as much again, either way. Any other charge takes the change of the nearest one that was repeated.", "Its levels in DD-RSH-CAM aren't settled, since at a charge of +2 a carrier has a wide orbital, which in so small a cell gains up to 0.6 eV too much by exchange with itself.", "Counting from the valence-band top, the study from r²SCAN's energies, in HSE06's gap of 3.9 eV, has (+3/+1) at 3.14 eV; (+1/0) shallow, about 0.084 eV from the conduction-band bottom by a hydrogen-like model. That puts (+3/+1) 0.72 eV below HSE06's conduction-band bottom. Not all of that study's levels are settled.", "These further numbers aren't settled. By DD-RSH-CAM's own states, at +3, +2 and +1, (+3/+2) lies 1.20 eV below the conduction-band bottom, and (+2/+1) lies 0.92 eV below the conduction-band bottom. The energy of so spread an electron depends on the cell. At its one k-point, the perfect crystal's lowest empty level lies 0.90 eV above the conduction-band bottom, and the electron gains up to 0.57 eV by exchange with itself."]}, "run_times": ["HSE06 single point, with a search for lower states, in our DFT code (64 atoms): 159 s on 8 vCPUs (AMD EPYC).", "HSE06 relaxation, with a search for lower states, in our DFT code, 4 runs (64 atoms): 133 to 448 s each on 8 vCPUs (AMD EPYC).", "HSE06 band edges of the host in our DFT code (8 atoms): 12 s on 16 vCPUs (AMD EPYC).", "HSE06 relaxation of the host's own cell in our DFT code (8 atoms): 16 s on 8 vCPUs (AMD EPYC).", "HSE06 band edges of the host in our DFT code (8 atoms): 24 s on 8 vCPUs (AMD EPYC).", "DD-RSH-CAM single point, with a search for lower states, in our DFT code (64 atoms): 240 s on 8 vCPUs (AMD EPYC).", "DD-RSH-CAM relaxation, with a search for lower states, in our DFT code, 4 runs (64 atoms): 191 to 1,393 s each on 8 vCPUs (AMD EPYC, Intel Xeon).", "DD-RSH-CAM band edges of the host in our DFT code (8 atoms): 14 s on 16 vCPUs (AMD EPYC).", "DD-RSH-CAM relaxation of the host's own cell in our DFT code (8 atoms): 81 s on 8 vCPUs (Intel Xeon).", "DD-RSH-CAM band edges of the host in our DFT code (8 atoms): 54 s on 8 vCPUs (Intel Xeon).", "HSE06 single point of a reference in our DFT code, 2 runs (2 to 4 atoms): 20 to 28 s each on 8 vCPUs (AMD EPYC).", "r²SCAN single point, with a search for lower states, in our DFT code, 3 runs (64 atoms): 29 to 41 s each on 8 vCPUs (AMD EPYC).", "r²SCAN single point of a reference in our DFT code, 2 runs (2 to 4 atoms): 3 to 6 s each on 8 vCPUs (AMD EPYC)."]}